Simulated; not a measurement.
{"fragment": "SiH3SiH2", "formula": "Si2H5", "covered_by": "N(CH3)2*, 4 in the cell, or 3.6 a nm²", "face": "Mo(321)", "about": "Part of a network of reactions for the thermal atomic layer deposition of Mo on itself. The slab was cut from the crystal at rev-vdW-DF2's lattice (a = 3.149 Å), and is 8.2 Å thick, with its lowest 45% of atoms held. It has narrow (110) terraces, between close-packed steps. In rev-vdW-DF2's tests of this slab with Cl, CO and an adatom, a finer k-mesh than the energies' moved an energy of adsorption by up to 0.02 eV (0.9%), a wider cell (where the site was the same) by 0.010 eV (0.5%), and more held layers by 0.007 eV (0.4%), where the percentages are of those energies' mean size.", "method": "Plane-wave PAW DFT in our DFT code. rev-vdW-DF2 made the structures and vibrations, from starts that learned potentials proposed, and r²SCAN+rVV10, optB88-vdW and RPBE are single points on those structures. optB88-vdW is close kin to rev-vdW-DF2, so their agreement shows little. RPBE has no dispersion, so it binds large fragments too weakly, to the slab and to each other. A star marks what is adsorbed. Energies are electronic, with no zero-point energy unless they say so. PET-MAD ran with D3 dispersion. The slab is Mo66, with its lowest 30 atoms held, in a cell of 1.11 nm² by 25 Å, with a dipole correction. Its k-mesh is 2×2 shifted for structures and 3×3 for energies, which are extrapolated from a Gaussian smearing of 0.2 eV. Each energy had a search for lower electronic states. rev-vdW-DF2's also tested for a magnet, and the other methods have spin only where it found one. In a bond or a structure the slab's atoms are marked (s) and the layer's (l), and z is from the slab's highest atom under the layer alone. Atoms count as bonded within 1.22 times the sum of their covalent radii plus 0.1 Å, and hollows of different stacking aren't told apart. Wavenumbers are with the slab held still, so by the reduced mass the stretch of a bond to one of its atoms is too low, by up to about half where that atom is much the lighter. The layer is held still too, so the stretch of a heavy atom's bond to one of its light atoms can be several times too low. The layer's copies are spectators, and whatever the equation names is added to them. Every structure has that same count, which stay whole on the slab but are arranged anew, and its energy is taken against the layer alone, as its own search arranged it, which needn't be the lowest way. What is added can squeeze the spectators into the rest of a small cell, which can cost more than on a wide face at this coverage. Only a metal atom that is added, bare or in a complex, may bond to spectators, and not if one of its ligands is their like. Any other bond to one counts as another species, and so as another step. Whether such a layer would form, or last at a process's temperature, isn't tested here.", "the_layer_alone_in_rev-vdW-DF2": {"copies_by_their_bonds": {"N to 2 Mo": 4}}, "known_errors": ["Against 9 binding energies of H, O and small molecules on Ru, Rh and Ir, derived from measurements, the mean absolute error was 0.33 eV (29% of the mean size) in rev-vdW-DF2, 0.49 (43%) in r²SCAN+rVV10, 0.33 (29%) in optB88-vdW and 0.29 (25%) in RPBE. In rev-vdW-DF2, all of them were too strong. RPBE's error is mostly that of NH₃ and two alkanes, which it binds too weakly or not at all. In rev-vdW-DF2, 7 differences between them of over 0.2 eV (0.61 on average) were 25% off, and 100% had the right sign. So rev-vdW-DF2 missed our pass mark (0.2 eV and 25%, with differences under 50% off and 85% right in sign). Trends between faces are barely tested. No measured case had a halogen, a precursor or a large ligand, or was on Mo or a compound.", "That check is of clean faces. Among spectators only two values were checked, water's binding among O on Ru and CO's barrier to burning among O on Rh (with 0.44 of a layer, against the measured 0.5), and the mean absolute error was 0.18 eV (20% of the mean size) in rev-vdW-DF2, 0.33 (37%) in r²SCAN+rVV10, 0.18 (21%) in optB88-vdW and 0.27 (30%) in RPBE. These are too few for a pass.", "A lower arrangement may exist. A fragment that is no step's reactant has seldom had such a start.", "Of 161 random states and tops on covered faces, a search twice as long from another seed found one lower by over 0.1 eV for 29 (18%), by 1.12 eV at most, and only a higher one for 25. It found one for 1 of the 2 that had none.", "In 14 random cases with no spin in the narrower cells, VASP's r²SCAN+rVV10 gave the saddles' heights over their two ends within 0.008 eV of this program's on average (1.0% of their mean size), and 0.04 eV at worst."], "search": "The learned potential PET-MAD relaxed 68 starts, and then 32 changes to the lowest. One more had DFT's state on the clean face, held while the spectators settled. Some were set aside, as it broke up (37 starts). Another learned potential relaxed the lowest again. DFT relaxed 5 of the proposed structures.", "reaction": "2 SiH4(g) → SiH3SiH2* + 1.5 H2(g)", "its_energy_eV": {"covered": {"rev-vdW-DF2": -0.81, "r²SCAN+rVV10": -1.0, "optB88-vdW": -0.64, "RPBE": 0.68, "range": "1.68 eV, 215% of their mean size (0.36 eV without RPBE)", "signs": "differ, but only by RPBE's"}}, "in_rev-vdW-DF2": {"bonded": "Si to 3 Mo; H to 1 Mo (×2)", "bonded_on_the_clean_face": "Si to 3 Mo (×2); H to 1 Mo (×3)", "bonds_to_the_slab_Å": {"Si1–Mo(s)": [2.48, 2.59, 2.59], "H2–Mo(s)": [1.85], "H3–Mo(s)": [1.89]}, "own_bonds_Å": {"Si1–H2": 1.7, "Si1–H3": 1.69, "Si1–Si4": 2.36, "Si4–H5": 1.5, "Si4–H6": 1.5, "Si4–H7": 1.5}, "bader_charge_e": -0.61, "bader_charges_e": {"Si1": 0.57, "H2": -0.53, "H3": -0.56, "Si4": 1.87, "H5": -0.65, "H6": -0.66, "H7": -0.65}, "work_function_eV": {"the_layer_alone": 3.26, "with_it": 3.52}, "wavenumbers_cm-1": "79 81 145 167 197 234 435 466 478 491 502 844 904 917 1080 1091 1369 1448 2103 2122 2126", "to_the_nearest_spectators_Å": ["H2–H(l) 2.07", "H3–H(l) 2.25", "Si4–H(l) 3.01"], "structure_Å": "Si1 0.00 0.00 1.18; H2 0.17 -1.64 0.78; H3 -1.64 0.15 0.83; Si4 -0.17 -0.44 3.48; H5 0.77 -1.55 3.82; H6 0.26 0.75 4.28; H7 -1.53 -0.83 3.99; Mo(s) 0.71 -1.28 -0.96; Mo(s) -1.30 0.68 -0.96; Mo(s) 1.71 1.18 -0.17; H(l) 0.28 -3.57 1.53; H(l) -3.53 -0.57 1.80; H(l) -0.92 2.45 3.07"}, "doubts": ["Some of these results are doubtful; see the notes after them."], "notes_on_the_results": {"doubts": ["In rev-vdW-DF2 3 of 5 starts of SiH3SiH2* didn't stay as they were. The lowest of those became SiH2SiH* + 2 H*, 1.92 eV below the given state, which may be short-lived.", "In rev-vdW-DF2 4 of 6 starts of SiH3SiH2* on the clean face didn't stay as they were. The lowest of those became 2 SiH2* + H*, 0.03 eV below the given state, which may be short-lived."]}, "run_times": ["a search for a fragment's layers with the learned potential PET-MAD (156 atoms): 4,475 s on 16 vCPUs (AMD EPYC).", "anneals by molecular dynamics, and relaxations with a learned potential, and not DFT (102 atoms): 119 s on one shared H100.", "relaxations with a learned potential, and not DFT, 2 runs (102 to 109 atoms): 1 to 2 s each on one shared H100.", "rev-vdW-DF2 relaxation of a slab in our DFT code, 9 runs (102 to 109 atoms): 130 to 244 s each on 16 vCPUs (AMD EPYC, Intel Xeon).", "rev-vdW-DF2 single point on a slab in our DFT code, with a search for lower electronic states, 3 runs (102 to 109 atoms): 28 to 530 s each on 16 vCPUs (AMD EPYC).", "a search for a fragment's poses with the learned potential PET-MAD (73 atoms): 167 s on 16 vCPUs (Intel Xeon).", "a search for a fragment's poses among spectators with the learned potential PET-MAD (109 atoms): 723 s on 16 vCPUs (Intel Xeon).", "a search for spectators' places around a held fragment with the learned potential PET-MAD (109 atoms): 192 s on 16 vCPUs (AMD EPYC).", "r²SCAN+rVV10 single point on a slab in our DFT code, with a search for lower electronic states, 2 runs (102 to 109 atoms): 222 to 228 s each on 16 vCPUs (AMD EPYC, Intel Xeon).", "optB88-vdW single point on a slab in our DFT code, with a search for lower electronic states, 2 runs (102 to 109 atoms): 91 to 95 s each on 16 vCPUs (AMD EPYC, Intel Xeon).", "RPBE single point on a slab in our DFT code, with a search for lower electronic states, 2 runs (102 to 109 atoms): 49 to 81 s each on 16 vCPUs (AMD EPYC).", "rev-vdW-DF2 force constants of an adsorbate by finite differences in our DFT code, 2 runs (109 atoms): 413 to 1,197 s each on 16 vCPUs (Intel Xeon)."]}